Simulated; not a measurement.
{"formula": "K3Cu3Th2S7", "space_group": "Cmcm", "property": "the gap and the moments in a hybrid functional", "method": {"name": "a hybrid functional, starting from the crystal as relaxed in r²SCAN", "program": "dft", "settings": {"hybrid": "r2SCANh"}, "run_in": "r²SCANh", "as_run": ["The DFT code calculated the crystal as relaxed in r²SCAN, with no atom moved, in r²SCANh, which has 10% exact exchange at every range, with the rest of exchange and correlation from r²SCAN."], "in_general": "Bands and any moments are made self-consistent in the hybrid from the ground state's magnetic order, with atoms held and without spin–orbit coupling. The less a crystal screens, the more exact exchange it needs. In our tests against 125 nonmagnetic solids' measured gaps, HSE06 was mostly nearer where PBE0 gave under 5 eV, which averaged 0.5 too wide. PBE0 was nearer above. Beyond 6.5 eV both fell short. The DFT code gives the levels and the moments, and our own scripts find the band edges among them.", "caveats": ["Its structure was published in Pbcn, which lies within 0.1 Å of Cmcm, the group used here."]}, "notes": ["The DFT code calculated the crystal as relaxed in r²SCAN, with no atom moved, in r²SCANh, which has 10% exact exchange at every range, with the rest of exchange and correlation from r²SCAN."], "values": {"band_gap_by_r²SCANh_in_eV": 2.25}, "structure": {"cell": {"a": 4.057, "b": 14.172, "c": 24.698}, "sites": [["K", "4c", 0, 0.0693, 0.25], ["K", "8f", 0, 0.454, 0.5618], ["Cu", "4c", 0, 0.3417, 0.25], ["Cu", "8f", 0, 0.2627, 0.0372], ["Th", "8f", 0, 0.1904, 0.6418], ["S", "4c", 0, 0.7496, 0.25], ["S", "8f", 0, 0.1427, 0.532], ["S", "8f", 0, 0.1819, 0.1196], ["S", "8f", 0, 0.4346, 0.1728]], "relaxed_in": "r²SCAN", "starting_structure": "a calculated one from the Materials Project"}, "notes_on_the_results": {"notes": ["Band gap (r²SCANh): 2.25 eV, direct, at the zone-boundary point k = (0, 1, 0). r²SCAN's own gap is 1.61 eV, and direct. Here k is in the reciprocal axes of the conventional cell."]}, "run_times": {"this_calculation": ["r²SCANh single point with band energies (30 atoms, 20 k-points, bands at 2 k-points): 62 s on 32 vCPUs (AMD EPYC)."]}}